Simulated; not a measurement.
{"formula": "AgCuHgSiS4", "space_group": "I-4", "property": "point defect", "of": {"defect": "interstitial H"}, "method": {"name": "r²SCAN supercell at one k-point, searched from several starting structures in PBEsol, corrected for its size, and set against HSE06's band edges", "program": "VASP 6.6.1, with our DFT code for the band edges and the permittivity, and pydefect 0.10.1 for the correction", "known_error": "Hydrogen's levels were 0.07 eV from measured ones on average in eight semiconductors; formation energies were 0.5 eV off for Schottky and Frenkel pairs, nearly all in halides, and a like calculation of neutral oxygen vacancies was 0.8 eV off."}, "notes": ["Charges from +1 to −1 were calculated, in a supercell of 48 atoms whose images lie 10.3 Å apart. There, at one mean-value k-point, away from Γ, VASP relaxed eleven defect structures with PBEsol, and then, with r²SCAN, the best at each charge that the defect held. A relaxation stops, often at its first step in the second functional, once it is predicted to gain under 4 meV more in the first or 8 meV in the second, and that gain is counted. One that runs out of steps may have up to 50 meV left. The size correction (after Kumagai and Oba) uses a static permittivity of 10.4 to 15.5 by axis.", "H₂ is taken as no richer than at 1000 K and 1 bar, and all else is at 0 K. Steam and hydrogen's other gaseous compounds are counted only as solids at 0 K, so in a crystal that hydrogen reduces easily the true formation energy is higher.", "The remaining notes are on the crystal's structure and ground state.", "r²SCAN puts Cu's and Ag's filled d levels too high, so such a compound's gap is typically 0.6 to 1.1 eV too narrow, and can close."], "caution": "Some of these results are doubtful; see the notes after them.", "structure": {"cell": {"a": 5.574, "c": 10.657}, "sites": [["Ag", "2a", 0, 0, 0], ["Cu", "2b", 0, 0, 0.5], ["Hg", "2c", 0, 0.5, 0.25], ["Si", "2d", 0, 0.5, 0.75], ["S", "8g", 0.197, 0.2662, 0.6277]], "relaxed_in": "r²SCAN", "starting_structure": "a calculated one from the Open Quantum Materials Database"}, "values": {"host_band_gap_eV": 1.46, "stable_charges": [1, -1], "further_charges_may_be_stable": true, "transition_levels": [{"charges": "+1/-1", "above_valence_band_eV": 1.35, "below_conduction_band_eV": 0.11}], "formation_energy_with_fermi_level_at_valence_band_top_eV": {"+1": 0.44, "-1": 3.14}, "formation_energy_with_fermi_level_in_mid_gap_eV": 1.17, "growth_for_these_energies": {"favours_the_defect": "most", "chemical_potentials_from_elements_at_0_K_eV": {"H": -0.71}, "in_equilibrium_with": ["H₂ gas at 1000 K and 1 bar"]}}, "ground_state": {"method": "r²SCAN", "program": "our DFT code", "energy_above_hull_meV_per_atom": 7, "magnetic_order": "none"}, "notes_on_the_results": {"notes": ["Aligned by the mean electrostatic potential, HSE06's valence-band top lies 0.65 eV below r²SCAN's, and its conduction-band bottom 0.20 eV above r²SCAN's, whose gap is 0.62 eV with the supercell's settings. These values leave out spin–orbit coupling, which narrows the ground state's gap by 0.03 eV. Unless it is said below, a deep level stays put while those edges move, so its depth changes by that edge's shift.", "The level (+1/−1) takes more than one electron at once, but there the charge 0 lies 0.09 eV higher by a hydrogen-like estimate, so near that a negative U isn't shown.", "At a charge of +1, it has 1 S at 1.34 Å, and one Cu atom has moved 0.8 Å away from it. At a charge of −1, it has 1 Hg at 1.62 Å.", "The level (+1/−1) lies so near the conduction-band bottom that the charge −1 may not be stable. Only its likeliest places were calculated, so a lower one may have been missed. Only the nearest neighbours are listed, so longer bonds may be left out."]}, "run_times": {"this_property": ["Our DFT code, r²SCAN single point (8 atoms, 4×4×4 k-mesh): 6 s on 4 vCPUs (AMD EPYC).", "Our DFT code, HSE06 single point with band energies (8 atoms, 5×5×5 k-mesh, bands at 2 k-points): 60 s on 16 vCPUs (AMD EPYC).", "Our DFT code, r²SCAN single point with band energies (8 atoms, 128 k-points, bands at 4 k-points): 11 s on 4 vCPUs (AMD EPYC).", "Our DFT code, r²SCAN DFPT Γ-point phonons, permittivity and Born charges with their ground state (8 atoms, 245 k-points, 980-point k-mesh for the density and further k-points of its own for the field's response): 62 s on 16 vCPUs (AMD EPYC).", "pydefect, finite-size charge corrections, 11 runs: 2 s each on 4 vCPUs, summing to 22 s.", "Its runs, timed or not, include those on the perfect crystal, and any on an element, but not those behind its hull of competing phases."]}}